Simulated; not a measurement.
{"formula": "FeTiO3", "space_group": "R-3", "property": "the elastic constants, and the bulk, shear and Young's moduli", "method": {"name": "small strains, starting from the crystal as relaxed in rev-vdW-DF2", "program": "VASP 6.6.1", "run_in": "rev-vdW-DF2", "as_run": ["VASP strained the relaxed crystal, in rev-vdW-DF2."], "in_general": "The cell is strained slightly along each independent direction, its atoms are relaxed, and the elastic constants are read from the stresses, in the ground state's own method and magnetic order. The moduli are Hill's means for a dense polycrystal at 0 K. They say how a perfect crystal gives at first, and nothing of when it yields or breaks. Our DFT code, VASP or ABINIT gives the forces and stresses, and our own scripts fit the constants to them. Outside our DFT code they also relax the atoms, and they correct VASP's stress for its cutoff.", "caveats": ["The ground state's runs didn't search the filling of the open d or f shell, so a state of lower energy, perhaps with a gap, may have been missed."]}, "notes": ["VASP strained the relaxed crystal, in rev-vdW-DF2."], "values": {"bulk_modulus_in_GPa": 190, "shear_modulus_in_GPa": 56, "Young's_modulus_in_GPa": 153}, "structure": {"cell": {"a": 5.055, "c": 13.959}, "sites": [["Fe", "6c", 0, 0, 0.1484], ["Ti", "6c", 0, 0, 0.352], ["O", "18f", 0.0165, 0.3643, 0.9201]], "relaxed_in": "rev-vdW-DF2", "starting_structure": "a measured one from the Crystallography Open Database"}, "notes_on_the_results": {"notes": ["Elastic constants in GPa (atoms relaxed under strains of about 2%, x along a and y in the plane of a and b): C₁₁ = 317, C₁₂ = 166, C₁₃ = 130, C₃₃ = 251, C₄₄ = 35.9, C₁₄ = −3.2, C₁₅ = 1.7.", "A polycrystal, by Hill's mean: bulk modulus 190 GPa, shear modulus 56.1 GPa, Young's modulus 153 GPa, Poisson's ratio 0.37."]}, "run_times": {"this_calculation": ["The learned potential PET-OMat, finite-difference Hessian to precondition DFT's relaxation, 5 runs (10 atoms): 9 to 11 s each on 4 vCPUs (Intel Xeon), summing to 50 s.", "VASP, rev-vdW-DF2 relaxation in a fixed cell for the elastic constants, 5 runs (10 atoms, 12×12×12 k-mesh, spin-polarised): from 16 min (2 steps) to 5.7 h (6 steps) on 16 vCPUs (AMD EPYC), summing to 21 h.", "Together these used 332 vCPU-hours."]}}